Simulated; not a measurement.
{"title": "A matched pair for the selective deposition of HfO₂: HfCp(OMe)₃, with no inhibitor, on oxidised Mo and on SiO₂", "precursor": "HfCp(OMe)₃ [(cyclopentadienyl)trimethoxohafnium]", "series": ["Selective deposition: HfCp(OMe)₃ [(cyclopentadienyl)trimethoxohafnium], with no inhibitor, on two surfaces. The first is each member in turn, and the second is amorphous SiO₂ with 4.1 OH per nm²", "Selective deposition: each precursor, with no inhibitor, on two surfaces. The first is amorphous MoO₃ with 4.1 OH per nm² (a model of molybdenum's native oxide), and the second is amorphous SiO₂ with 4.1 OH per nm²"], "method": "Plane-wave PAW DFT, on periodic slabs. Learned potentials quenched any glass and proposed the poses and paths, and r²SCAN+rVV10 refined the lowest, so it gives the structures, bond lengths and charges. The other functionals' energies are single points on those structures, with hybrids only where the slab has a gap. A lower pose or path may exist, and only a few sorts of first reaction were searched.", "known_errors": "Such calculations failed our test of whether they predict a measured selectivity. A kinetic rule, which we fixed beforehand, turned their energies into a call of growth on one surface, on the other, or with no selectivity. It was right for 22 of 50 published cases (44%), where always saying “no selectivity” is right for 25. Of the 25 selective cases it got 6 and had 3 backwards, and it called 9 of the other 25 selective. Where all the functionals agreed it was right for 19 of 38. On 24 further cases it got 11, as does that same guess. This tests the slabs, the energies and that rule together, and says nothing of any one energy's accuracy. The simpler comparisons of rates that are given here weren't tested themselves, and neither they nor the methods' agreement should be read as a forecast of whether or where a film grows. Each surface is one small, ideal patch, which is taken to stay as it is. A rate is that of the most reactive site that was found, however scarce, so a face with few such sites can seem as reactive as one with many. Steps, grain boundaries, dirt, later reactions, the precursor's decomposition in the gas and the growth of nuclei are left out, so a ratio of first steps' rates isn't a film's selectivity. This method's transition states missed our check against measurements: r²SCAN+rVV10 put 18 of 19, mostly of small molecules on silicon and metals, lower against the gas than experiments do, and was off by 0.38 eV on average (76% of their mean size, or 3.7 decades in a rate at 250 °C), and rev-vdW-DF2 by 0.30 eV (59%). A second check judged r²SCAN+rVV10's mean errors by pass marks that we fixed beforehand. Its measurements are mostly of small molecules, and its desorptions mostly of weakly bound ones, near 200 K. The 55 free-energy barriers to desorption from metals were 22% off, mostly too high, which passes, but is no better than guessing one value for all (rev-vdW-DF2 was 30% off, mostly too low, and misses). Without Au and Ag r²SCAN+rVV10's error is 32%, which would miss. The 31 on bare oxides and graphite were 18% off, which passes (rev-vdW-DF2 was 29% off, and misses). The 20 prefactors of desorption were 1.5 decades off, mostly too high, which only just passes, but is no better than guessing one value for all. The 16 free-energy barriers to a first reaction on metals were 26% off, mostly too low, which misses (rev-vdW-DF2 was 26% off, mostly too low, and misses). The 14 free-energy barriers to a layer's decomposition on metals were 51% off, mostly too high, which misses, and is no better than guessing one value for all (rev-vdW-DF2 was 50% off, and misses). The worst was four times too high, in a perfect layer that left its fragments no free site, and 3 more layers gave no value. The 10 chances that a precursor reacts at a collision were 4.2 decades off, too high in 8, which misses, and is no better than guessing one value for all (rev-vdW-DF2 was 4.0 decades off, too high in 8, and misses). About half of those references are our estimates from the dose that saturates a face, whereas the calculation is for its best site. The 12 chances that H₂ or CH₄ reacts at a collision with a metal were 1.6 decades off, too high in 12, which passes (rev-vdW-DF2 was 1.0 decades off, too high in 10, and passes). The 43 full layers' densities were 27% off, which misses. On metals the outcome was right for 42 of 43 molecules that react on heating, and 18 of 27 that leave whole, which misses. Another 5 of its slowest cases hadn't ended. No rate was checked for a precursor of Mo, Ru or Hf, on a native oxide, or for any precursor on a layer. The SiO₂ slab isn't in its lowest form. The values here count from the slab as it was prepared, unless they say otherwise.", "definitions": "Energies are electronic ones, in eV, with no zero-point term. A binding energy, a top and a reaction energy count from the surface and the molecule apart, and are negative where they lie lower. A reaction's top is its highest saddle, or what stands in for one, and its products may lie higher still. Its barrier is that top above the whole molecule's bound state, as it's given. No barrier was searched between that state and the gas or a path's start, so the desorption barrier is taken as the binding's size. A reaction's values are those of the site where its path was followed, and its product may lie lower at another. A table of the fastest reaction's rates takes each method's own fastest at each temperature. A star marks what is bound to the surface, and ·H a molecule or ligand that has taken up a hydrogen.", "rates": {"about": "Rates are by transition-state theory, from each named method's energies on r²SCAN+rVV10's structures, with a value for each temperature. The spread is the range of the methods' logarithms. rev-vdW-DF2 and optB88-vdW are close kin, so their agreement shows little. Gases are ideal, with their translation, rigid rotation, symmetry number and spin. Calculated vibrations are r²SCAN+rVV10's harmonic ones, of the whole molecule and of the surface's light atoms that it engages. A small imaginary one counts as real, and any under 50 cm⁻¹ is raised to that. Estimated vibrations come from a rule of ours, which turns a gas's rigid motions into soft vibrations and is fitted to calculated ones, so their prefactors are only typical ones. On 919 calculated states, most of them outside that fit, it misses the free energy's thermal part by 12% on average (about 13-fold in a rate at 280 °C), and by far more with bulky ligands, so it's shifted to match a like calculated state where there is one. Every site is taken to cover 0.2 nm², to match the calculated one, to ignore its neighbours and to trap each molecule that strikes it while it's empty. Desorption follows from that by detailed balance. “At once” marks a constant over kT/h, about 10¹³ s⁻¹, where this theory fails and no spread is given. A reaction's rate is how fast an unreacted site is converted for good, if that were its only reaction. A product can fall back until its by-product leaves, or until a further step uses it up, which is assumed to take a second. Only the time that a site spends unreacted is counted, so a rate can exceed that step's. The rate includes the wait for a molecule, so it can't exceed the collisions, and methods that all reach that limit may still differ on the barrier. Tunnelling, other conformers and a weakly bound molecule's free gliding are left out, so the spread isn't the whole error. These are single steps on an ideal face, and not rates of growth.", "celsius": [150, 250, 350], "pressures_Pa": {"precursor": 10}}, "surfaces": {"oxidised Mo": {"is": "amorphous MoO₃ with 4.1 OH per nm² (a model of molybdenum's native oxide)", "note": "This is one patch of 1.5 nm² of one glass, whose sites differ from each other and from other patches'. It has a hollow about 5 Å deep. All of its Mo is Mo(VI), where a real native oxide has lower oxides and the metal beneath it, which can take or give electrons.", "slab's_band_edges_from_the_vacuum_eV": {"r²SCAN+rVV10": {"highest_filled": -8.36, "lowest_empty": -6.07}, "HSE06-D3(BJ)": {"highest_filled": -9.15, "lowest_empty": -5.84}}}, "SiO₂": {"is": "amorphous SiO₂ with 4.1 OH per nm²", "note": "This is one patch of 1.5 nm² of one glass, whose sites differ from each other and from other patches'. It has strained small rings, and hollows about 5 Å deep.", "slab's_band_edges_from_the_vacuum_eV": {"r²SCAN+rVV10": {"highest_filled": -8.15, "lowest_empty": -1.93}, "HSE06-D3(BJ)": {"highest_filled": -9.09, "lowest_empty": -1.75}}}}, "precursor_on_the_clean_surfaces": {"oxidised Mo": {"cell": "1.46 nm², 105 atoms before the gas, 1×1 k-points and 540 eV", "doubts": ["Some of these results are doubtful; see the notes after them."], "whole_molecule": {"held_by": "2 bonds between its Hf and the face's O and 2 bonds between its O and the face's Mo", "shortest_distances_Å": {"its Hf to the face's O": 2.2, "its O to the face's Mo": 2.08}, "its_most_stretched_bond": "Hf–O, by 13%", "bader_charge_of_the_bound_molecule_e": 0.32, "binding_energy_eV": {"r²SCAN+rVV10": -2.07, "rev-vdW-DF2": -1.76, "optB88-vdW": -2.14, "HSE06-D3(BJ)": -1.59, "spread": "0.55 eV (27%)"}, "vibrations": "calculated", "desorption": {"log10_prefactor_per_second_at_250_C": 22.5, "log10_rate_constant_per_second": {"r²SCAN+rVV10": [-0.5, 3.9, 6.9], "rev-vdW-DF2": [3.3, 6.9, 9.4], "optB88-vdW": [-1.3, 3.3, 6.3], "HSE06-D3(BJ)": [5.3, 8.6, 10.8], "spread": [6.6, 5.3, 4.5]}}}, "fastest_reaction_by_r²SCAN+rVV10_at_250_C": {"equation": "O–H* + HfCp(OMe)₃ → O–Hf(C₅H₅)(OMe)₂* + MeOH", "doubts": ["Some of these results are doubtful; see the notes after them."], "sort": "exchange of its OMe with the face's O–H", "lengths_at_its_top_Å": {"O–H, parting": 1.17, "H–O, forming": 1.28, "Hf–O, forming": 2.27}, "reaction_energy_with_the_by_product_in_the_gas_eV": {"r²SCAN+rVV10": -1.09, "rev-vdW-DF2": -0.88, "optB88-vdW": -1.15, "HSE06-D3(BJ)": -1.17, "spread": "0.29 eV (27%)"}, "the_same_with_the_product_settled_to_a_lower_form_which_the_rates_do_not_use_eV": {"r²SCAN+rVV10": -1.32, "rev-vdW-DF2": -1.09, "optB88-vdW": -1.32, "HSE06-D3(BJ)": -1.2, "spread": "0.23 eV (17%)"}, "vibrations": "calculated and estimated", "log10_prefactor_per_second_at_250_C": 13.6, "notes_on_the_results": {"doubts": ["A constrained structure stands in for its transition state, so its rate is rough."]}}, "other_reactions": [{"equation": "O–H* + HfCp(OMe)₃ → O–Hf(OMe)₃* + CpH", "r²SCAN+rVV10": {"reaction_energy_with_the_by_product_in_the_gas_eV": -1.12}}], "notes_on_the_results": {"doubts": ["The face has rearranged under the bound molecule, in that 3 of its Mo–O bonds parted. The binding includes that, and no barrier to it was searched for.", "D3's coefficients for Mo switch near these structures, by a step of about 0.18 eV for each such atom, so HSE06-D3(BJ)'s values are less sure."]}}, "SiO₂": {"cell": "1.45 nm², 101 atoms before the gas, 1×1 k-points and 540 eV", "whole_molecule": {"held_by": "2 hydrogen bonds between its O and the face's H", "shortest_distances_Å": {"its O to the face's H": 1.59}, "its_most_stretched_bond": "Hf–O, by 3%", "bader_charge_of_the_bound_molecule_e": 0.09, "binding_energy_eV": {"r²SCAN+rVV10": -1.45, "rev-vdW-DF2": -1.36, "optB88-vdW": -1.67, "HSE06-D3(BJ)": -1.58, "ωB97M-V": -1.44, "spread": "0.31 eV (21%)"}, "vibrations": "calculated", "desorption": {"log10_prefactor_per_second_at_250_C": 22.1, "log10_rate_constant_per_second": {"r²SCAN+rVV10": [6.0, 9.1, 11.1], "rev-vdW-DF2": [7.1, 10.0, 11.9], "optB88-vdW": [3.4, 7.0, 9.4], "HSE06-D3(BJ)": [4.4, 7.8, 10.1], "ωB97M-V": [6.1, 9.2, 11.2], "spread": [3.7, 3.0, 2.5]}}}, "fastest_reaction_by_r²SCAN+rVV10_at_250_C": {"equation": "O–H* + HfCp(OMe)₃ → O–Hf(C₅H₅)(OMe)₂* + MeOH", "sort": "exchange of its OMe with the face's O–H", "lengths_at_its_top_Å": {"O–H, parting": 1.1, "H–O, forming": 1.33, "Hf–O, forming": 2.29}, "reaction_energy_with_the_by_product_in_the_gas_eV": {"r²SCAN+rVV10": -1.13, "rev-vdW-DF2": -1.07, "optB88-vdW": -1.27, "HSE06-D3(BJ)": -1.31, "ωB97M-V": -1.18, "spread": "0.24 eV (21%)"}, "desorption_barrier_of_the_by_product_eV": {"r²SCAN+rVV10": 0.64, "rev-vdW-DF2": 0.51, "optB88-vdW": 0.62, "HSE06-D3(BJ)": 0.51, "ωB97M-V": 0.64, "spread": "0.13 eV (20%)"}, "vibrations": "calculated", "log10_prefactor_per_second_at_250_C": 12.6}, "other_reactions": [{"equation": "O–H* + HfCp(OMe)₃ → O–Hf(OMe)₃* + CpH", "r²SCAN+rVV10": {"reaction_energy_with_the_by_product_in_the_gas_eV": -0.88}}]}}, "comparison": {"about": "These are calculated steps on ideal slabs, and no forecast of whether or where a film grows, even where the methods agree. A rule that we built on such steps called 22 of 50 published cases of selective deposition rightly (44%), where always saying “no selectivity” gets 25. What follows comes from the same states as the rates above. The precursor's uptake is how often an empty site gains it for at least a second. Where the bound molecule stays that long, every collision is assumed to count, less any that a calculated saddle before that state turns back. Otherwise it's the collisions times the chance of its likeliest reaction that leaves its central atom there. It has a range where a product can fall back or carry that atom off, or where the whole molecule, if it ignored its neighbours, would fill most sites but leaves within a second, as the further step that uses that state up takes a second or no time. Where r²SCAN+rVV10 has a by-product leave within that second, its calculated exit is the further step, and gives no range.", "log10_of_the_precursor's_uptake_on_oxidised Mo_over_that_on_SiO₂": {"r²SCAN+rVV10": [0.0, 0.0, 0.1], "rev-vdW-DF2": [0.0], "optB88-vdW": [0.0, 0.0, 0.0], "HSE06-D3(BJ)": [-0.1, -1.1, -1.9]}, "at_250_C": "By r²SCAN+rVV10, on oxidised Mo the precursor is taken up by reacting (O–H* + HfCp(OMe)₃ → O–Hf(C₅H₅)(OMe)₂* + MeOH), at very roughly 10^4 s⁻¹. On oxidised Mo the top is no saddle, so the rate is rough. On SiO₂ the precursor is taken up by reacting (O–H* + HfCp(OMe)₃ → O–Hf(C₅H₅)(OMe)₂* + MeOH), at about 10^4 s⁻¹. Its calculated uptake is within tenfold on the two by r²SCAN+rVV10, rev-vdW-DF2 and optB88-vdW, but at least tenfold faster on SiO₂ by HSE06-D3(BJ). It's over 1 s⁻¹ on both by all 4 methods."}, "run_times": {"about": "Measured hours of all the calculations that this pair draws on, most of which other records share. A card is a GPU.", "programs": ["dft", "dft", "PET-MAD-S 1.6.0", "simple-dftd3 1.7"], "r²SCAN+rVV10": {"core_hours": 561.04, "card_hours": 0.21}, "rev-vdW-DF2": {"core_hours": 14.99}, "optB88-vdW": {"core_hours": 12.27}, "HSE06-D3(BJ)": {"core_hours": 28.47, "card_hours": 0.07}, "ωB97M-V": {"core_hours": 14.16, "card_hours": 0.14}, "searches, and other runs": {"core_hours": 239.04, "card_hours": 0.18}}}